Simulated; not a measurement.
{"series": "Capture at the levels of v_Ge–F_i in germanium", "what_changes": "the charge", "about": "These values are gathered from the members' own records, and the series may have further members that aren't given here. A pair of members is compared in the methods that have both. The methods disagree on it if two put it in opposite orders, each by more than any stated margin, and it's otherwise too close to tell if one is within that margin. Signs are counted likewise. A percentage is null where the mean size is within the margin. Agreement between methods doesn't show that they're right.", "quantities": [{"quantity": "the level above the valence band, in eV", "methods_and_checks": ["DFT, in supercells of 120 to 224 sites, with the screened hybrid HSE06, r²SCAN with 1/ε∞ of exact exchange (DD-r²SCAN), the middle-range hybrid HISS and plain r²SCAN. Each has its own band edges and its own curves, along the line between the two charges' minima. A small v is a vacancy. HSE06's levels passed their lab check, missing 55 measured ones, mostly in Si, Ge and GaN, by 0.13 eV on average (10% of the gap), while HISS's and r²SCAN's failed it. HSE06's differences within a host missed by 0.14 eV, nearly their own mean size, its only three in oxides were about 0.4 eV too shallow, and no gate oxide or silicon nitride was checked."], "members": [{"member": "(+1/0)", "note": "Its own record has further notes. It's outside the gap in DD-r²SCAN and r²SCAN.", "DD-r²SCAN": 0.0, "HISS": 0.2}, {"member": "(0/-1)", "note": "Its own record has further notes.", "DD-r²SCAN": 0.25, "HISS": 0.44}, {"member": "(-1/-2)", "note": "Its own record has further notes.", "HSE06": 0.55, "r²SCAN": 0.37}]}, {"quantity": "the mean of the two charges' relaxation energies, in eV", "methods_and_checks": ["DFT, in supercells of 120 to 224 sites, with the screened hybrid HSE06, r²SCAN with 1/ε∞ of exact exchange (DD-r²SCAN), the middle-range hybrid HISS and plain r²SCAN. Each has its own band edges and its own curves, along the line between the two charges' minima. A small v is a vacancy. These missed their lab check: 20 in HSE06, mostly in GaN, were too large by 0.17 eV on average (53% of their mean), as an offset and not a factor, though changes within a host were good to 28%."], "members": [{"member": "(+1/0)", "note": "Its own record has further notes."}, {"member": "(0/-1)", "note": "Its own record has further notes."}, {"member": "(-1/-2)", "note": "Its own record has further notes. HSE06's and r²SCAN's rest on an extended curve."}]}, {"quantity": "the classical barrier to capturing an electron, in eV, where the level is in the gap and the curves give one under 2.5", "methods_and_checks": ["DFT, in supercells of 120 to 224 sites, with the screened hybrid HSE06, r²SCAN with 1/ε∞ of exact exchange (DD-r²SCAN), the middle-range hybrid HISS and plain r²SCAN. Each has its own band edges and its own curves, along the line between the two charges' minima. A small v is a vacancy. These missed their lab check: half of 16 in HSE06 were 0.12 to 2.3 eV where the measured activation energy is under 0.09, so a high one doesn't show that the real capture is slow."], "members": [{"member": "(+1/0)", "note": "Its own record has further notes. HSE06's and HISS's rest on an extended curve."}, {"member": "(0/-1)", "note": "Its own record has further notes. HSE06's, DD-r²SCAN's and r²SCAN's rest on an extended curve."}, {"member": "(-1/-2)", "note": "Its own record has further notes. HSE06's and r²SCAN's rest on an extended curve.", "HSE06": 0.01, "r²SCAN": 0.0}]}, {"quantity": "the classical barrier to capturing a hole, in eV, where the level is in the gap and the curves give one under 2.5", "methods_and_checks": ["DFT, in supercells of 120 to 224 sites, with the screened hybrid HSE06, r²SCAN with 1/ε∞ of exact exchange (DD-r²SCAN), the middle-range hybrid HISS and plain r²SCAN. Each has its own band edges and its own curves, along the line between the two charges' minima. A small v is a vacancy. These missed their lab check: half of 16 in HSE06 were 0.12 to 2.3 eV where the measured activation energy is under 0.09, so a high one doesn't show that the real capture is slow."], "members": [{"member": "(+1/0)", "note": "Its own record has further notes.", "HSE06": 0.02, "HISS": 0.0}, {"member": "(0/-1)", "note": "Its own record has further notes. HSE06's, DD-r²SCAN's and HISS's rest on an extended curve."}, {"member": "(-1/-2)", "note": "Its own record has further notes. HSE06's is 0.5 to 1.4, by where the extension begins."}]}]}